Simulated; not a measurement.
{"formula": "Fe2RhBr8", "space_group": "Cm", "property": "effective masses", "method": {"name": "r²SCAN+U+rVV10 without spin–orbit coupling or phonons, as the bare bands' conductivity masses, averaged over each edge's carriers at 300 K", "program": "The DFT code and BoltzTraP2 26.3.1"}, "notes": ["A carrier's mass is the harmonic mean over directions.", "The distance to the next band is the least at one k-point, among the states within 0.1 eV of the edge.", "The moments are held in their order, which a real crystal may have lost at 300 K. Another order, even of nearly the same energy, can halve or double a heavy mass.", "Values are capped at 50 mₑ. A heavier mass is only rough, and the interpolation's noise can make it far too light.", "These masses can depend strongly on the U, and with the same U two codes differed by a quarter in one of our tests. Real carriers in such a crystal may hop as small polarons, which are left out.", "The remaining notes are on the crystal's structure and ground state.", "In our tests on five chlorides and bromides, the gap in r²SCAN with a U was up to 1.5 eV too narrow.", "r²SCAN+U+rVV10 can choose the wrong magnetic order, or give one to a crystal that really has none.", "With a U, an order of the d orbitals can distort a crystal far more than it really does."], "caution": "Some of these results are doubtful; see the notes after them.", "structure": {"cell": {"a": 13.505, "b": 7.492, "c": 6.286, "beta": 90.12}, "sites": [["Fe", "2a", 0, 0, 0], ["Fe", "2a", 0.3256, 0, 0.8423], ["Rh", "2a", 0.1548, 0, 0.4198], ["Br", "2a", 0.3164, 0, 0.231], ["Br", "2a", 0.4934, 0, 0.7449], ["Br", "2a", 0.8351, 0, 0.0893], ["Br", "2a", 0.9931, 0, 0.6185], ["Br", "4b", 0.0859, 0.2385, 0.1778], ["Br", "4b", 0.2249, 0.2327, 0.656]], "relaxed_in": "r²SCAN+U+rVV10 (U = 2.5 eV on Fe)", "starting_structure": "a calculated one from the Open Quantum Materials Database"}, "values": {"electron_mass_mₑ": 29, "electron_masses_by_direction_mₑ": {"at 2° from the normal to the ab plane": 16, "along b": 27, "at 2° from a": "over 50"}, "electron_density_of_states_mass_mₑ": 10, "effective_density_of_conduction_states_at_300_K_per_cm3": 8.1e+20, "distance_to_the_next_conduction_band_of_its_spin_eV": 0.01, "hole_mass_mₑ": 22, "hole_masses_by_direction_mₑ": {"along c": 8.4, "along b": "over 50", "along a": "over 50"}, "hole_density_of_states_mass_mₑ": 11, "effective_density_of_valence_states_at_300_K_per_cm3": 9.7e+20, "distance_to_the_next_valence_band_of_its_spin_eV": 0.0}, "ground_state": {"method": "r²SCAN+U+rVV10", "program": "dft", "energy_above_hull_meV_per_atom": 98, "magnetic_order": "antiferromagnetic"}, "notes_on_the_results": {"notes": ["Electrons: 16.2 mₑ at 2° from the normal to the ab plane, 27.1 along b and 240 at 2° from a, with a harmonic mean of 29.2. Their density-of-states mass, with all bands and valleys, is 10.2 mₑ. At the edge's own wavevector, the next band of its spin lies 0.12 eV higher. Among the states within 0.1 eV of the edge, that vertical distance falls to about 0.01 eV.", "Holes: 8.36 mₑ along c, 60 along b and 540 along a, with a harmonic mean of 21.7. Their density-of-states mass, with all bands and valleys, is 11.4 mₑ. At the edge's own wavevector, the next band of its spin lies 0.27 eV lower. Among the states within 0.1 eV of the edge, that vertical distance falls to zero.", "The magnetic cell is twice as large as the crystal's primitive cell. That folds the bands, so the next band can be the same one, brought from another wavevector.", "The remaining notes are on the crystal's structure and ground state.", "The crystal's relaxation began in space group C2/m with 11 atoms in the primitive cell, and didn't keep that symmetry."], "on_the_method": {"known_error": "We have no test on magnets or on bands as narrow as its electrons' and holes', whose masses depend strongly on the functional and the U, and whose real carriers often hop as small polarons."}}, "run_times": {"this_property": ["r²SCAN+U+rVV10 single point with band energies, 5 runs (22 atoms, 64 k-points, spin-polarised): from 21 s (bands at 28 k-points) to 2.5 min (bands at 103 k-points) on 16 vCPUs, summing to 8.0 min.", "BoltzTraP2, band interpolation and Boltzmann transport (22 atoms, 22 bands, 286 irreducible k-points): 5 s on 4 vCPUs (Intel Xeon).", "Together these used 2.1 vCPU-hours."]}}